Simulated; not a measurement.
{"formula": "Ni2P", "space_group": "P-62m", "property": "formation and cohesive energy", "units": {"formation energy": "eV per atom", "cohesive energy": "eV per atom"}, "notes": ["The measured volume is a single paper's, mostly at room temperature, and other papers' can differ from it by 1 or 2%.", "These energies are for 0 K, without zero-point motion, and without spin–orbit coupling unless their method names it.", "The starting structure is a measured one from the Crystallography Open Database, with 9 atoms in the primitive cell.", "Each ground state has the lowest of a few collinear magnetic orders, which needn't be the real crystal's.", "A method without structure_from relaxed the crystal itself. Its time sums all of its runs on this crystal, with any search of magnetic orders. A method with structure_from starts from that ground state, whose runs its time leaves out, and so does one with relaxed_again_from, which then relaxes the crystal by its own method. Runs on elements and free atoms, which many crystals share, are mostly left out too. Machines differ, so like runs' times can differ severalfold. K-points are counted before symmetry."], "notes_on_several_methods": [{"methods": ["B3LYP", "HSE06", "HSE06+D3", "HSEsol", "PBE0", "r²SCAN0", "r²SCANh"], "note": "Elemental Ni's magnetic order and energy are in doubt, since its d orbitals have several states. In our tests in HSE06, a ferromagnet of lower symmetry lay 0.05 eV per atom below the cubic one that was compared."}], "calculated": {"learned potentials": [{"method": "MACE-MPA-0 (a learned potential that was trained on PBE), at its own relaxed structure and not DFT's", "program": "UPET 0.3.1; MACE 0.3.16; ASE 3.30", "values": {"formation energy": -0.492}, "vCPU_hours": 0.59, "longest_run": "The learned potentials MACE-MPA-0, PET-MAD, PET-OMat and PET-OMATPES, relaxation in each (38 atoms): 49 s on 4 vCPUs (AMD EPYC)", "time_is_shared_with": ["PET-OMATPES", "PET-OMat"]}, {"method": "PET-OMat (a learned potential that was trained on PBE), at its own relaxed structure and not DFT's", "program": "UPET 0.3.1; MACE 0.3.16; ASE 3.30", "values": {"formation energy": -0.509}, "vCPU_hours": 0.59, "longest_run": "The learned potentials MACE-MPA-0, PET-MAD, PET-OMat and PET-OMATPES, relaxation in each (38 atoms): 49 s on 4 vCPUs (AMD EPYC)", "time_is_shared_with": ["PET-OMATPES", "MACE-MPA-0"]}, {"method": "PET-OMATPES (a learned potential that was trained on r²SCAN), at its own relaxed structure and not DFT's", "program": "UPET 0.3.1; MACE 0.3.16; ASE 3.30", "values": {"formation energy": -0.483}, "vCPU_hours": 0.59, "longest_run": "The learned potentials MACE-MPA-0, PET-MAD, PET-OMat and PET-OMATPES, relaxation in each (38 atoms): 49 s on 4 vCPUs (AMD EPYC)", "time_is_shared_with": ["PET-OMat", "MACE-MPA-0"]}], "the local density approximation": [{"method": "LDA", "program": "our DFT code", "notes": ["Its PAW files were made for PBE, and in tests two programs' LDA formation energies typically differed by 0.01 eV per atom, and by 0.02 in oxides."], "values": {"formation energy": -0.586}, "volume_above_measured_percent": -6.3, "magnetic_order": "none", "vCPU_hours": 0.067, "longest_run": "Our DFT code, LDA single point with band energies (9 atoms, 588 k-points, bands at 209 k-points): 17 s on 4 vCPUs (AMD EPYC)"}], "GGAs": [{"method": "AM05", "program": "VASP 6.6.1", "values": {"formation energy": -0.584}, "volume_above_measured_percent": -4.3, "magnetic_order": "none"}, {"method": "BLYP", "program": "our DFT code", "values": {"formation energy": -0.312}, "volume_above_measured_percent": 6.7, "magnetic_order": "none", "vCPU_hours": 0.18, "longest_run": "Our DFT code, BLYP single point (18 atoms, 180 k-points, spin-polarised, light settings): 27 s on 4 vCPUs (AMD EPYC)"}, {"method": "PBE", "program": "VASP 6.6.1", "values": {"formation energy": -0.485}, "volume_above_measured_percent": 0.4, "magnetic_order": "none"}, {"method": "PBE", "program": "our DFT code", "values": {"formation energy": -0.488}, "volume_above_measured_percent": 0.3, "magnetic_order": "none", "vCPU_hours": 0.17, "longest_run": "Our DFT code, PBE single point (18 atoms, 198 k-points, spin-polarised, light settings): 23 s on 4 vCPUs (AMD EPYC)"}, {"method": "PBEsol", "program": "our DFT code", "values": {"formation energy": -0.564}, "volume_above_measured_percent": -3.7, "magnetic_order": "none", "vCPU_hours": 0.066, "longest_run": "Our DFT code, PBEsol single point with band energies (9 atoms, 588 k-points, bands at 209 k-points): 15 s on 4 vCPUs (AMD EPYC)"}, {"method": "PBEsol", "program": "VASP 6.6.1", "values": {"formation energy": -0.561}, "volume_above_measured_percent": -3.6, "magnetic_order": "none"}, {"method": "revPBE", "program": "our DFT code", "values": {"formation energy": -0.456}, "volume_above_measured_percent": 2.0, "magnetic_order": "none", "vCPU_hours": 0.17, "longest_run": "Our DFT code, revPBE single point (18 atoms, 198 k-points, spin-polarised, light settings): 25 s on 4 vCPUs (AMD EPYC)"}, {"method": "RPBE", "program": "our DFT code", "values": {"formation energy": -0.443}, "volume_above_measured_percent": 2.7, "magnetic_order": "none", "vCPU_hours": 0.16, "longest_run": "Our DFT code, RPBE single point (18 atoms, 180 k-points, spin-polarised, light settings): 26 s on 4 vCPUs (AMD EPYC)"}], "GGAs with dispersion forces": [{"method": "BEEF-vdW", "program": "VASP 6.6.1", "values": {"formation energy": -0.441}, "volume_above_measured_percent": 1.3, "magnetic_order": "none"}, {"method": "optB86b-vdW", "program": "VASP 6.6.1", "values": {"formation energy": -0.487}, "volume_above_measured_percent": -1.2, "magnetic_order": "none"}, {"method": "optB88-vdW", "program": "VASP 6.6.1", "values": {"formation energy": -0.429}, "volume_above_measured_percent": 1.1, "magnetic_order": "none"}, {"method": "PBE+D3", "program": "our DFT code", "values": {"formation energy": -0.568}, "volume_above_measured_percent": -3.4, "magnetic_order": "none", "vCPU_hours": 0.07, "longest_run": "Our DFT code, PBE+D3 single point with band energies (9 atoms, 588 k-points, bands at 209 k-points): 17 s on 4 vCPUs (AMD EPYC)"}, {"method": "rev-vdW-DF2", "program": "VASP 6.6.1", "values": {"formation energy": -0.483}, "volume_above_measured_percent": -0.8, "magnetic_order": "none"}, {"method": "revPBE+D3", "program": "our DFT code", "values": {"formation energy": -0.618}, "volume_above_measured_percent": -5.4, "magnetic_order": "none", "vCPU_hours": 0.076, "longest_run": "Our DFT code, revPBE+D3 single point with band energies (9 atoms, 588 k-points, bands at 209 k-points): 16 s on 4 vCPUs (AMD EPYC)"}, {"method": "rVV10", "program": "VASP 6.6.1", "values": {"formation energy": -0.371}, "volume_above_measured_percent": 2.5, "magnetic_order": "none"}, {"method": "vdW-DF-cx", "program": "VASP 6.6.1", "values": {"formation energy": -0.521}, "volume_above_measured_percent": -2.6, "magnetic_order": "none"}, {"method": "vdW-DF2", "program": "VASP 6.6.1", "values": {"formation energy": -0.225}, "volume_above_measured_percent": 10.3, "magnetic_order": "none"}, {"method": "vdW-DF3-opt2", "program": "VASP 6.6.1", "values": {"formation energy": -0.489}, "volume_above_measured_percent": -1.1, "magnetic_order": "none"}, {"method": "BEEF-vdW, with its ensemble's spread", "program": "VASP 6.6.1", "relaxed_again_from": "r²SCAN", "uncertainty_of_the_calculation": {"formation energy": 0.14}, "values": {"formation energy": -0.441}}], "meta-GGAs": [{"method": "LAK", "program": "VASP 6.6.1", "values": {"formation energy": -0.4}, "volume_above_measured_percent": 0.7, "magnetic_order": "none"}, {"method": "MS2", "program": "VASP 6.6.1", "values": {"formation energy": -0.386}, "volume_above_measured_percent": -3.6, "magnetic_order": "none"}, {"method": "OFR2", "program": "VASP 6.6.1", "notes": ["In our tests this functional took one or more elements, which it isn't run on, to energies that seem too low by over 0.1 eV per atom. A compound could do the same."], "values": {"formation energy": -0.464}, "volume_above_measured_percent": -2.6, "magnetic_order": "none"}, {"method": "revTPSS", "program": "VASP 6.6.1", "notes": ["In our tests this functional took one or more elements, which it isn't run on, to energies that seem too low by over 0.1 eV per atom. A compound could do the same."], "values": {"formation energy": -0.514}, "volume_above_measured_percent": -4.3, "magnetic_order": "none"}, {"method": "r²SCAN", "program": "our DFT code", "values": {"formation energy": -0.491, "cohesive energy": 4.72}, "volume_above_measured_percent": -2.5, "magnetic_order": "none", "vCPU_hours": 0.37, "longest_run": "Our DFT code, r²SCAN relaxation (9 atoms, 539 k-points, 6 steps): 27 s on 4 vCPUs (Intel Xeon Platinum 8259CL)"}, {"method": "r²SCAN", "program": "VASP 6.6.1", "values": {"formation energy": -0.485, "cohesive energy": 4.71}, "volume_above_measured_percent": -2.6, "magnetic_order": "none"}, {"method": "r²SCAN", "program": "ABINIT 10.8.3", "values": {"formation energy": -0.479}, "volume_above_measured_percent": -2.0, "magnetic_order": "none"}, {"method": "r²SCAN+D3", "program": "our DFT code", "values": {"formation energy": -0.533}, "volume_above_measured_percent": -4.2, "magnetic_order": "none", "vCPU_hours": 0.26, "longest_run": "Our DFT code, r²SCAN+D3 single point (9 atoms, 396 k-points, spin-polarised, light settings): 17 s on 4 vCPUs (AMD EPYC)"}, {"method": "r²SCAN+D4", "program": "our DFT code", "values": {"formation energy": -0.519}, "volume_above_measured_percent": -3.5, "magnetic_order": "none", "vCPU_hours": 0.27, "longest_run": "Our DFT code, r²SCAN+D4 single point (9 atoms, 396 k-points, spin-polarised, light settings): 20 s on 4 vCPUs (AMD EPYC)"}, {"method": "r²SCAN+rVV10", "program": "our DFT code", "values": {"formation energy": -0.506, "cohesive energy": 4.96}, "volume_above_measured_percent": -3.4, "magnetic_order": "none", "vCPU_hours": 0.32, "longest_run": "Our DFT code, r²SCAN+rVV10 single point (9 atoms, 396 k-points, spin-polarised, light settings): 18 s on 4 vCPUs (AMD EPYC)"}, {"method": "r²SCAN-L", "program": "VASP 6.6.1", "notes": ["In our tests this functional took one or more elements, which it isn't run on, to energies that seem too low by over 0.1 eV per atom. A compound could do the same."], "values": {"formation energy": -0.407}, "volume_above_measured_percent": -0.1, "magnetic_order": "none"}], "hybrid functionals": [{"method": "B3LYP", "program": "our DFT code", "values": {"formation energy": -0.398}, "volume_above_measured_percent": 1.0, "magnetic_order": "none", "vCPU_hours": 2.9, "longest_run": "Our DFT code, B3LYP relaxation (9 atoms, 200 k-points, 6 steps): 3.3 min on 16 vCPUs (AMD EPYC)"}, {"method": "HSE06", "program": "our DFT code", "values": {"formation energy": -0.542}, "volume_above_measured_percent": -3.9, "magnetic_order": "none", "vCPU_hours": 2.7, "longest_run": "Our DFT code, HSE06 relaxation (9 atoms, 200 k-points, 6 steps): 4.6 min on 16 vCPUs (Intel Xeon)", "notes_on_the_results": {"notes": ["Its formation energy is from fcc Ni (space group Fm-3m, antiferromagnetic in the lowest state that our search found in HSE06, unlike the real metal) and black P (space group Cmce; measured enthalpies usually start from red P or else from white P, which lies higher)."]}}, {"method": "HSE06+D3", "program": "our DFT code", "values": {"formation energy": -0.663}, "volume_above_measured_percent": -7.8, "magnetic_order": "none", "vCPU_hours": 2.9, "longest_run": "Our DFT code, HSE06+D3 relaxation (9 atoms, 200 k-points, 6 steps): 4.5 min on 16 vCPUs (Intel Xeon)"}, {"method": "HSEsol", "program": "our DFT code", "values": {"formation energy": -0.621}, "volume_above_measured_percent": -6.5, "magnetic_order": "none", "vCPU_hours": 2.2, "longest_run": "Our DFT code, HSEsol single point (9 atoms, 200 k-points, spin-polarised): 2.5 min on 16 vCPUs (AMD EPYC)"}, {"method": "PBE0", "program": "our DFT code", "values": {"formation energy": -0.545}, "volume_above_measured_percent": -4.2, "magnetic_order": "none", "vCPU_hours": 2.7, "longest_run": "Our DFT code, PBE0 single point (9 atoms, 200 k-points, spin-polarised): 3.1 min on 16 vCPUs (Intel Xeon)", "notes_on_the_results": {"notes": ["Its formation energy is from fcc Ni (space group Fm-3m, antiferromagnetic in the lowest state that our search found in PBE0, unlike the real metal) and black P (space group Cmce; measured enthalpies usually start from red P or else from white P, which lies higher)."]}}, {"method": "r²SCAN0", "program": "our DFT code", "values": {"formation energy": -0.443}, "volume_above_measured_percent": -4.1, "magnetic_order": "ferrimagnetic", "vCPU_hours": 14, "longest_run": "Our DFT code, r²SCAN0 relaxation (9 atoms, 200 k-points, spin-polarised, 6 steps): 26 min on 16 vCPUs (Intel Xeon)", "notes_on_the_results": {"notes": ["Its formation energy is from fcc Ni (space group Fm-3m, antiferromagnetic in the lowest state that our search found in r²SCAN0, unlike the real metal) and black P (space group Cmce; measured enthalpies usually start from red P or else from white P, which lies higher)."]}}, {"method": "r²SCANh", "program": "our DFT code", "values": {"formation energy": -0.518}, "volume_above_measured_percent": -4.0, "magnetic_order": "none", "vCPU_hours": 2.5, "longest_run": "Our DFT code, r²SCANh relaxation (9 atoms, 200 k-points, 6 steps): 3.2 min on 16 vCPUs (AMD EPYC)"}], "the RPA": [{"method": "RPA", "program": "VASP 6.6.1", "structure_from": "r²SCAN", "uncertainty_of_the_calculation": {"formation energy": 0.04, "cohesive energy": 0.41}, "notes": ["The RPA's orbitals, r²SCAN's and not PBEsol's, were chosen here partly because they matched measured energies and volumes slightly better, in tests that may have included this crystal."], "values": {"formation energy": -0.41, "cohesive energy": 4.36}}]}, "without_a_value": [{"methods": ["SCAN in VASP"], "why": "Our set-up doesn't run it."}, {"methods": ["PBE+U in our DFT code"], "why": "It ran, and gave no value of this that we count."}, {"methods": ["AFQMC on cohesion, on r²SCAN in our DFT code"], "why": "Our set-up doesn't run it: This set-up of AFQMC has no energy for a free atom of Ni."}, {"methods": ["diffusion Monte Carlo on cohesion, on r²SCAN in our DFT code"], "why": "Our set-up doesn't run it: As it's set up here, diffusion Monte Carlo takes only an insulator without moments, and this crystal isn't one."}], "notes_on_the_results": {"notes_on_several_methods": [{"methods": ["LDA", "AM05", "BLYP", "PBE", "PBEsol", "revPBE", "RPBE", "BEEF-vdW", "optB86b-vdW", "optB88-vdW", "PBE+D3", "rev-vdW-DF2", "revPBE+D3", "rVV10", "vdW-DF-cx", "vdW-DF2", "vdW-DF3-opt2", "LAK", "MS2", "OFR2", "revTPSS", "r²SCAN", "r²SCAN+D3", "r²SCAN+D4", "r²SCAN+rVV10", "r²SCAN-L", "B3LYP", "HSE06+D3", "HSEsol", "r²SCANh"], "note": "Its formation energy is from ferromagnetic fcc Ni (space group Fm-3m) and black P (space group Cmce; measured enthalpies usually start from red P or else from white P, which lies higher)."}]}}